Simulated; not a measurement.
{"formula": "ZnGa2GeN4", "space_group": "I-42m", "property": "point defect", "of": {"defect": "Ga on Zn's site"}, "method": {"name": "HSE06 supercell at one k-point, with the atoms held where r²SCAN left them after a search in PBEsol, and corrected for its size", "program": "VASP 6.6.1, with our DFT code for the band gap and the permittivities, and pydefect 0.10.1 for the correction", "known_error": "This sort of defect wasn't checked systematically, but donors' levels deeper than 0.1 eV were 0.3 eV from measured ones on average, and anion vacancies' 0.5 eV."}, "notes": ["Charges from +1 to −1 were calculated, in a supercell of 80 atoms whose images lie 10.0 Å apart. There, at one mean-value k-point, away from Γ, VASP relaxed nine defect structures with PBEsol, and then, with r²SCAN, the best at each charge that the defect held. A relaxation stops, often at its first step in the second functional, once it is predicted to gain under 4 meV more in the first or 8 meV in the second, and that gain is counted. One that runs out of steps may have up to 50 meV left. The size correction (after Kumagai and Oba) uses a static permittivity of 9.9 to 10.1 by axis.", "Only the nearest neighbours are listed, so longer bonds may be left out.", "The remaining notes are on the crystal's structure and ground state.", "The gap in r²SCAN is typically 20 to 30% too narrow, by our tests."], "caution": "Some of these results are doubtful; see the notes after them.", "values": {"host_band_gap_eV": 2.99, "stable_charges": [1, 0], "transition_levels": [{"charges": "+1/0", "above_valence_band_eV": 2.96, "below_conduction_band_eV": 0.03, "kind": "shallow donor"}]}, "structure": {"cell": {"a": 4.524, "c": 8.867}, "sites": [["Zn", "2a", 0, 0, 0], ["Ga", "4d", 0, 0.5, 0.25], ["Ge", "2b", 0, 0, 0.5], ["N", "8i", 0.234, 0.234, 0.3748]], "relaxed_in": "r²SCAN", "starting_structure": "a calculated one from the Alexandria database"}, "ground_state": {"method": "r²SCAN", "program": "our DFT code", "energy_above_hull_meV_per_atom": 6, "magnetic_order": "none"}, "notes_on_the_results": {"notes": ["VASP then ran HSE06 on two of the defect's structures and on the perfect cell, with the atoms held. Those are the states that were stable in r²SCAN or might become so, and the hybrid hasn't tested any other charge. The valence-band top is the perfect cell's highest level, moved by r²SCAN's step from its k-point to the true top, and the gap of 3.0 eV is HSE06's by our DFT code.", "As the Fermi level rises through the gap, the defect's charge goes from +1 to 0. (+1/0) is shallow: no deeper state of its electron was found, and a hydrogen-like model with a calculated band mass of 0.19 free-electron masses binds it by roughly 0.026 eV. No negative state was found to be stable in the gap.", "Counting from the valence-band top, the study from r²SCAN's energies, in the same gap, has (+1/0) shallow, about 0.026 eV from the conduction-band bottom by a hydrogen-like model.", "At a charge of +1, it has 4 N at 1.96 Å, where Zn had 4 N at 2.03 Å.", "In HSE06 some of the charge is in a band at a charge of 0, so that state is left out.", "At a charge of −1 the extra electrons spread widely from each of the search's usual starting structures that settled in PBEsol, whose conduction band lies too low. So three distorted starting structures were relaxed again at a k-point where that band lies 1.04 eV higher. None gave a settled structure with those electrons localised in the gap. A DX centre isn't ruled out.", "These further numbers aren't settled. A state at a charge of 0 isn't counted, since some of the charge is in a band. If it is counted, then by HSE06's own states, at +1 and 0, (+1/0) lies 0.57 eV inside the conduction band. The energy of so spread an electron depends on the cell. At its one k-point, the perfect crystal's lowest empty level lies 0.95 eV above the conduction-band bottom, and the electron gains up to 0.14 eV by exchange with itself.", "A shallow level's depth isn't the hybrid's own, since the model takes its mass and permittivity from the study in r²SCAN. HSE06 often makes so wide a gap too narrow, by a few tenths of an eV or, in the widest, by over 2 eV, so levels may lie further from one edge or both than is given, and one just inside the true gap may be missed."]}, "run_times": {"this_property": ["Our DFT code, r²SCAN single point (8 atoms, 5×5×5 k-mesh): 7 s on 4 vCPUs (AMD EPYC).", "Our DFT code, HSE06 single point (8 atoms, 5×5×5 k-mesh): 13 s on 16 vCPUs (AMD EPYC).", "Our DFT code, r²SCAN single point with band energies (8 atoms, 245 k-points, bands at 4 k-points): 8 s on 4 vCPUs (AMD EPYC).", "Our DFT code, r²SCAN DFPT Γ-point phonons, permittivity and Born charges with their ground state (8 atoms, 147 k-points, further k-points of its own for the field's response): 83 s on 4 vCPUs (Intel Xeon Platinum 8488C).", "pydefect, finite-size charge corrections, 9 runs: 2 to 3 s each on 4 vCPUs, summing to 21 s.", "Its runs, timed or not, include those on the perfect crystal, and the semilocal search for the defect's structures."]}}